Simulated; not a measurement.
{"formula": "Ca2Pt2Si", "space_group": "C2/c", "property": "band gap", "method": {"name": "HSE06, without phonons or spin–orbit coupling", "program": "dft", "known_error": "In our tests HSE06 closed several narrow gaps, of up to 0.3 eV, and an optical one of 0.75 eV. A zero can also be false where the real crystal has a lower symmetry."}, "values": {"band_gap_eV": 0.0, "band_gap_with_spin_orbit_eV": null}, "structure": {"cell": {"a": 9.558, "b": 5.687, "c": 7.744, "beta": 101.08}, "sites": [["Ca", "8f", 0.1532, 0.1245, 0.1529], ["Pt", "8f", 0.1244, 0.367, 0.5037], ["Si", "4e", 0, 0.5963, 0.25]], "relaxed_in": "r²SCAN", "starting_structure": "a calculated one from the Open Quantum Materials Database"}, "ground_state": {"method": "r²SCAN", "program": "dft", "energy_above_hull_meV_per_atom": 0, "band_gap_eV": 0.0, "band_gap_with_spin_orbit_eV": 0.0, "magnetic_order": "none"}, "notes_on_the_results": {"notes": ["HSE06 with spin–orbit coupling wasn't run, since so plain a metal would have no gap with it either."]}, "run_times": {"this_property": ["HSE06 single point with band energies (10 atoms, 75 k-points, bands at 13 k-points): 30 s on 16 vCPUs (AMD EPYC)."]}}